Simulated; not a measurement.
{"formula": "Sr2RhO4", "space_group": "I4/mmm", "property": "surface energy and work function", "of": {"face": "(1 0 1)", "terminations": ["half a plane of Sr, with O at 0.54 Å beneath it as cut", "half a plane of Sr, with O at 0.72 Å beneath it as cut"]}, "method": {"name": "r²SCAN on a slab", "program": "dft", "known_error": "In our r²SCAN tests on four faces of Fe and Ni, work functions were 0.25 to 1.0 eV too low, and Fe's mean surface energy matched measurement; other magnets' are untested."}, "notes": ["The slab was started in the crystal's magnetic order, and no other was tried at the face.", "The surface stress is rough: in our test on one face of a metal, it went from 0.8 to 1.9 N/m with the mesh and the thickness.", "The moments are sizes, for each element's outermost atoms, however deep those lie. Each is within a sphere whose radius is about 0.4 of its atom's shortest bond, so a change in that bond at the face changes the value by that alone.", "The cut leaves half of one plane on each side, and a face that ends in a whole plane can have very different values.", "The cut breaks 29.2 Sr–O (2.43 to 2.76 Å) and 3.9 Rh–O (1.94 Å) bonds per nm², for the two new faces together.", "The slab's two sides differ, so its energy and stress are their means, and any pair of numbers is in the order of the terminations.", "The slab is bare and stoichiometric. A learned potential (PET-OMat) chose its cut and starting positions, from which r²SCAN relaxed it, with its middle held. A reconstruction may have been missed, and no other thickness was tried.", "The remaining notes are on the crystal's structure and ground state.", "A real form can lie above another if it is made at high pressure or temperature. DFT can also misrank two forms, as r²SCAN puts rutile above anatase, and hcp Co above bcc.", "Without a U, r²SCAN can turn an insulating oxide or halide with moments into a metal.", "r²SCAN can give a metal moments that are too large, or that the real one lacks, and can choose the wrong order."], "caution": "Some of these results are doubtful; see the notes after them.", "values": {"mean_surface_energy_J_per_m2": 1.26, "work_function_eV": [2.54, 3.22], "mean_tensile_surface_stress_averaged_over_directions_N_per_m": 1.0, "outer_atoms_move_out_from_slab_middle_A": [{"Sr": -0.26}, {"Sr": -0.24}], "moment_within_spheres_of_topmost_atoms_μB": [{"Rh": 0.48}, {"Rh": {"least": 0.6, "greatest": 1.19}}], "their_moment_within_spheres_in_the_crystal_μB": [{"Rh": 0.6}, {"Rh": 0.6}]}, "structure": {"cell": {"a": 3.889, "c": 12.643}, "sites": [["Sr", "4e", 0, 0, 0.3545], ["Rh", "2a", 0, 0, 0], ["O", "4c", 0, 0.5, 0], ["O", "4e", 0, 0, 0.162]], "relaxed_in": "r²SCAN", "starting_structure": "a calculated one from the Materials Project", "slab": {"atoms": 42, "thickness_A": 11.2, "surface_cell": {"a": 6.89, "b": 7.78, "gamma": 73.6}}}, "ground_state": {"method": "r²SCAN", "program": "dft", "energy_above_hull_meV_per_atom": 12, "magnetic_order": "ferromagnetic", "kind_of_order_is_decided_in_this_method": false}, "notes_on_the_results": {"notes": ["Relaxed in a learned potential, the crystal itself gains a little by distorting, which may have lowered this surface energy by up to 0.07 J/m².", "Another cut of this face gives 1.33 J/m², as the mean of its two sides.", "Another cut of this face gives 1.32 J/m², as the mean of its two sides.", "Another cut of this face gives 1.28 J/m².", "The remaining notes are on the crystal's structure and ground state.", "The crystal lies 12 meV per atom above another structure of this formula, one from the Materials Project in space group I4_1/acd.", "The magnetic order is undecided, since the lowest states are too close to rank with confidence.", "The ground state leaves out spin–orbit coupling, which is strong on Rh, and can change or remove the moments, and with them the order and any gap."]}, "run_times": {"this_property": ["The learned potential PET-OMat, first guess at the structure, which DFT may not use (7 atoms): 7 s on 4 vCPUs (Intel Xeon).", "The learned potential PET-OMat, screening and relaxations of candidate slabs, 3 runs (at most 96 atoms): from 56 s (1 face) to 7.7 min (13 faces) on 16 vCPUs (AMD EPYC), summing to 10 min.", "r²SCAN relaxation in a fixed cell (14 atoms, 100 k-points, spin-polarised, cell with vacuum, 4 steps): 31 s on 4 vCPUs (Intel Xeon 6975P-C).", "r²SCAN relaxation in a fixed cell, 5 runs (spin-polarised, cell with vacuum): from 77 s (21 atoms, 60 k-points, 6 steps) to 8.3 min (42 atoms, 30 k-points, 11 steps) on 16 vCPUs (AMD EPYC), summing to 22 min.", "r²SCAN single point, 8 runs (spin-polarised): from 16 s (14 atoms, 196 k-points, cell with vacuum) to 4.3 min (42 atoms, 56 k-points, cell with vacuum) on 16 vCPUs (AMD EPYC), summing to 18 min.", "r²SCAN single point, 2 runs (spin-polarised): 61 s (7 atoms, 2,156 k-points) and 3.7 min (14 atoms, 1,008 k-points) on 4 vCPUs.", "Together these used 14 vCPU-hours.", "These runs were for 6 cuts of its faces together."]}}